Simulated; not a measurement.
{"formula": "Pd4Te3Br4", "space_group": "P-1", "property": "effective masses", "method": {"name": "r²SCAN+rVV10 without spin–orbit coupling or phonons, as the bare bands' conductivity masses, averaged over each edge's carriers at 300 K", "program": "The DFT code and BoltzTraP2 26.3.1"}, "notes": ["A carrier's mass is the harmonic mean over directions.", "The distance to the next band is the least at one k-point, among the states within 0.1 eV of the edge.", "Coordinates of k are in the reciprocal axes of the conventional cell."], "caution": "Some of these results are doubtful; see the notes after them.", "structure": {"cell": {"a": 8.488, "b": 8.473, "c": 8.669, "alpha": 73.03, "beta": 82.74, "gamma": 88.79}, "sites": [["Pd", "2i", 0.0151, 0.0804, 0.2014], ["Pd", "2i", 0.059, 0.2884, 0.4969], ["Pd", "2i", 0.2829, 0.9184, 0.5111], ["Pd", "2i", 0.4257, 0.3139, 0.1636], ["Te", "2i", 0.1187, 0.3628, 0.1909], ["Te", "2i", 0.3085, 0.0205, 0.2026], ["Te", "2i", 0.352, 0.218, 0.4783], ["Br", "2i", 0.0452, 0.2108, 0.8046], ["Br", "2i", 0.2291, 0.627, 0.5102], ["Br", "2i", 0.2782, 0.832, 0.823], ["Br", "2i", 0.4734, 0.3926, 0.8495]], "relaxed_in": "r²SCAN+rVV10", "starting_structure": "a calculated one from the Materials Project"}, "values": {"electron_mass_mₑ": 0.7, "electron_masses_by_direction_mₑ": {"at 6° from a": 0.25, "at 9° from the normal to the ab plane": 4.5, "at 10° from b": 12}, "electron_mass_within_layers_mₑ": 0.48, "electron_density_of_states_mass_mₑ": 3.2, "effective_density_of_conduction_states_at_300_K_per_cm3": 1.4e+20, "conduction_bottom_at": "near k = (0.03, 0.29, 0.56)", "distance_to_the_next_conduction_band_eV": 0.02, "hole_mass_mₑ": 3.6, "hole_masses_by_direction_mₑ": {"at 16° from [101]": 1.9, "at 16° from [10−1]": 4.8, "at 5° from b": 9.0}, "hole_mass_within_layers_mₑ": 3.0, "hole_density_of_states_mass_mₑ": 4.1, "effective_density_of_valence_states_at_300_K_per_cm3": 2.1e+20, "valence_top_at": "zone-boundary point k = (0.5, −0.5, 0)", "distance_to_the_next_valence_band_eV": 0.01}, "ground_state": {"method": "r²SCAN+rVV10", "program": "dft", "energy_above_hull_meV_per_atom": 0, "magnetic_order": "none"}, "notes_on_the_results": {"notes": ["The gap of these bands, 0.73 eV, is well under HSE06's with spin–orbit coupling, 1.33, so a light band's mass is probably too light.", "The remaining notes are on the crystal's structure and ground state.", "In our tests on compounds of Rh, Ir, Pd, Pt or Au with oxygen or a halogen, so narrow a gap in r²SCAN+rVV10 was typically 45 to 65% narrower than HSE06's, which may itself be too wide."], "on_the_method": {"known_error": "We have no test on bands as narrow as its holes', whose masses depend strongly on the functional, and whose real carriers often hop as small polarons."}}, "run_times": {"this_property": ["r²SCAN+rVV10 single point with band energies, 7 runs (22 atoms, 48 k-points): from 19 s (bands at 1 k-point) to 1.7 min (bands at 284 k-points) on 16 vCPUs (AMD EPYC), summing to 7.0 min.", "BoltzTraP2, band interpolation and Boltzmann transport (22 atoms, 8 bands, 581 irreducible k-points): 26 s on 4 vCPUs (Intel Xeon).", "Together these used 1.9 vCPU-hours."]}}